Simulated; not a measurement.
{"title": "In(CH₃)₃(g) → In(CH₃)₂* + CH₃*, at two bonded surface atoms (bare Ge and bare Ge) on otherwise H-covered Ge(110)", "sort": "dissociative adsorption", "process": "epitaxy on Ge from the vapour, or its doping, pretreatment or contamination", "equation": "In(CH₃)₃(g) → In(CH₃)₂* + CH₃*", "surface": "H-covered Ge(110): unreconstructed. Each dangling bond bears H, except at the reacting site. The site is two bonded surface atoms (Ge and Ge), which are bare. What it costs to uncover a site isn't counted. In the equation, * marks a group on the surface.", "molecules": ["trimethylindium"], "series": [{"series": "dissociative adsorption, as the reaction changes (crystal: Ge; face: (110); cover of the other sites: H; at two bonded surface atoms (bare Ge and bare Ge))", "what_changes": "the reaction", "here": "In(CH₃)₃(g) → In(CH₃)₂* + CH₃*"}, {"series": "dissociative adsorption, as the crystal changes (reaction: In(CH₃)₃(g) → In(CH₃)₂* + CH₃*; face: (110); cover of the other sites: H; site: two bonded surface atoms)", "what_changes": "the crystal", "here": "Ge, at two bonded surface atoms (bare Ge and bare Ge)"}, {"series": "dissociative adsorption, as the face changes (reaction: In(CH₃)₃(g) → In(CH₃)₂* + CH₃*; crystal: Ge; cover of the other sites: H)", "what_changes": "the face", "here": "(110), at two bonded surface atoms (bare Ge and bare Ge)"}], "method": {"slab": "The slab has 5 atomic layers, and was built at the bulk's r²SCAN+rVV10 lattice constants. Its lowest layer is held, as is the underside's ending of H. The top's reconstruction and cover were chosen, and weren't tested against others. For this record DFT relaxed all but the 24 held atoms of the slab's 82 (Ge₆₀H₂₂), in a periodic cell of 12.00 by 11.31 Å at 90° (1.36 nm²) that is 27.5 Å high.", "dft": "Plane-wave PAW DFT in our DFT code, with a cutoff of 510 eV (around which the plane waves fade out), a 2×2 mesh of k-points shifted from Γ by 0.5 and 0.5 of a step, Gaussian smearing of 0.02 eV and a dipole correction. Each gas is one molecule in a box, at the same cutoff. Structures were converged on r²SCAN+rVV10's own forces, to 0.03 eV/Å unless a doubt says otherwise, by our optimiser, in which a learned potential only chooses the next point. Each energy is then a single point with a search for lower electronic states, magnetic ones included. The values in HSE06-D3(BJ), rev-vdW-DF2 and RPBE are such single points on r²SCAN+rVV10's structures, and not those methods' own minima or saddles. RPBE has no dispersion term, so can put a state that dispersion binds, as it does a large adsorbed molecule, far too high.", "search": "Paths were searched with the potential PET-MAD (PET-MAD-S 1.6, learned from r²SCAN without spin), with D3(BJ) added. From 2 choices of reacting atoms it relaxed 107 poses with the bonds half made, tried to climb from 13 of them to saddles, and drove the bonds from 10 other starts, and found 8 paths, repeats included. 2 of the lowest paths were then tried in DFT. The record gives one that runs downhill from the gas if there is one, and otherwise the lowest, preferring those without side reactions. Each saddle has a negative curvature in DFT, and was followed down on both sides. A lower path, or another reaction altogether, may exist. Any barrier between the gas and the path's start wasn't searched for in DFT.", "clusters": "A value “on a cluster” is the slab's in HSE06-D3(BJ), plus the named method's less HSE06-D3(BJ)'s on C3H21Ge6In, which is cut from each structure around the reacting atoms, with H on its 10 cut bonds. A gas is its own cluster. Those runs are our DFT code's, all-electron and scalar-relativistic, with the functionals in x2c-TZVPPall with added diffuse functions, and with no counterpoise correction. Whatever the cluster leaves out, such as most of a molecule's binding by dispersion, stays the hybrid's. As a test of the cut, the change from r²SCAN+rVV10 to HSE06-D3(BJ) in the reaction energy differs by 0.08 eV between cluster and slab, or 3% of that value.", "zero_point_terms": "They are harmonic, from the vibrations of 13 atoms at and around the reacting bonds, with all the others held. Each is for r²SCAN+rVV10's own states, and needn't suit a method whose value is between others. None is given for a value whose free molecule isn't wholly among those atoms.", "warnings": "The optimiser's points go through the program's interface for dynamics, which can warn of a trajectory's energy whenever the search jumps to an unrelated structure. A real change of electronic state at a given structure shows against its single point, and is then listed as a doubt."}, "known_errors": ["This sort of step missed our check against measurements. Against 3 measured activation energies of hydrides' and HCl's sticking on Si(001) and Ge(001), with zero-point terms added and the lowest of our mechanisms for each, r²SCAN+rVV10 was off by 0.33 eV on average (98% of their mean size), and too low in each. On the same structures the error was 0.26 eV (77%) in HSE06-D3(BJ), 0.21 eV (62%) in rev-vdW-DF2, 0.19 eV (57%) in RPBE. An apparent activation energy of sticking is only a rough measure of the saddle's energy from the gas.", "In 94 random steps of this kind, a second search with two to four times the tries found a path more than 0.1 eV lower, or one with no barrier, in 6, where barriers averaged 1.0 eV. Six slower ones hadn't ended, and neither search can find a mechanism that wasn't among its routes.", "On our structures, mostly of non-metals, VASP's single points repeated 133 of r²SCAN+rVV10's barriers to 0.008 eV on average (1% of their mean size), and 159 reaction energies to 0.012 eV (1%). A finer k-mesh moved such values by under 0.01 eV on average (under 1%), and by 0.17 eV at most.", "Energies are electronic ones, extrapolated to no smearing, with no zero-point, thermal or entropy terms and no spin–orbit coupling. They hold for this slab and coverage, and the slab's size wasn't varied for this case."], "reacting_bonds": {"site_and_mechanism": "In(CH₃)₂ goes to a surface Ge atom and CH₃ to the other", "bonds_to_form": ["In83–Ge8", "C84–Ge4"], "bonds_to_break": ["In83–C84"]}, "outcome": "One saddle was found on the path.", "values": [{"quantity": "barrier", "definition": "The energy of the saddle less that of intermediate 1.", "eV": {"r²SCAN+rVV10": 0.07, "HSE06-D3(BJ)": 0.1, "rev-vdW-DF2": 0.17, "RPBE": 0.26, "ωB97M-V on a cluster": 0.17}, "agreement": "The slab's 3 methods with dispersion span 0.10 eV.", "zero_point_term_to_add_eV": {"r²SCAN+rVV10": 0.0}}, {"quantity": "saddle's energy from the gas", "definition": "The energy of the saddle less that of the reactants apart. It's negative where the saddle lies below the gas's level.", "eV": {"r²SCAN+rVV10": -0.67, "HSE06-D3(BJ)": -0.72, "rev-vdW-DF2": -0.4, "RPBE": 0.4, "ωB97M-V on a cluster": -0.62}, "agreement": "The slab's 3 methods with dispersion agree on the sign, and span 0.32 eV, or 48% of r²SCAN+rVV10's value. RPBE, without dispersion, has the opposite sign to r²SCAN+rVV10."}, {"quantity": "reverse barrier", "definition": "The energy of the saddle less that of the path's end.", "eV": {"r²SCAN+rVV10": 1.86, "HSE06-D3(BJ)": 1.96, "rev-vdW-DF2": 1.68, "RPBE": 1.59, "ωB97M-V on a cluster": 1.98}, "agreement": "The slab's 3 methods with dispersion span 0.28 eV, or 15% of r²SCAN+rVV10's value.", "zero_point_term_to_add_eV": {"r²SCAN+rVV10": -0.06}}, {"quantity": "largest rise", "definition": "Each method's own largest rise from one state to a later one, between the reactants and the products, among the states that it calculated. In r²SCAN+rVV10 it's from intermediate 1 to the saddle.", "eV": {"r²SCAN+rVV10": 0.07, "HSE06-D3(BJ)": 0.1, "rev-vdW-DF2": 0.17, "RPBE": 0.4, "ωB97M-V on a cluster": 0.17}, "agreement": "The slab's 3 methods with dispersion span 0.10 eV.", "zero_point_term_to_add_eV": {"r²SCAN+rVV10": 0.0}}, {"quantity": "adsorption energy", "definition": "The energy of intermediate 1 less that of the reactants apart. It's negative where the gas binds, before it reacts. Only places near the reacting sites were searched.", "eV": {"r²SCAN+rVV10": -0.73, "HSE06-D3(BJ)": -0.82, "rev-vdW-DF2": -0.57, "RPBE": 0.14, "ωB97M-V on a cluster": -0.79}, "agreement": "The slab's 3 methods with dispersion agree on the sign, and span 0.25 eV, or 34% of r²SCAN+rVV10's value. RPBE, without dispersion, has the opposite sign to r²SCAN+rVV10."}, {"quantity": "reaction energy", "definition": "The energy of the path's end less that of the reactants apart. It's negative where the step releases energy. The product is the minimum in which this path ends, and may not be the lowest.", "eV": {"r²SCAN+rVV10": -2.53, "HSE06-D3(BJ)": -2.68, "rev-vdW-DF2": -2.08, "RPBE": -1.19, "ωB97M-V on a cluster": -2.6}, "agreement": "The slab's 3 methods with dispersion agree on the sign, and span 0.60 eV, or 24% of r²SCAN+rVV10's value. RPBE, without dispersion, has the same sign as r²SCAN+rVV10."}], "rate_constants": {"about": "log₁₀ of rates in s⁻¹ over one saddle at one site, by harmonic transition-state theory. Each takes its method's energies, and r²SCAN+rVV10's quantum vibrations of the atoms that the zero-point terms cover, with those under 50 cm⁻¹ raised to that. The spread is that of the methods with dispersion. It isn't the whole error, since tunnelling, other paths, anharmonic motion and the other atoms' entropy are left out. None is given where a barrier is too low for the theory, or from a molecule that the method binds by under 3kT. They haven't been checked against measurements, and aren't rates of growth or etching.", "tables": [{"of": "From intermediate 1 over the saddle. The molecule can desorb instead, so this doesn't rank gases by how readily they react.", "rates": [{"celsius": 300, "log10_per_second": {"r²SCAN+rVV10": 11.3, "HSE06-D3(BJ)": 11.0, "rev-vdW-DF2": 10.4, "RPBE": null, "ωB97M-V on a cluster": 10.4}, "spread_in_decades": 0.9}, {"celsius": 400, "log10_per_second": {"r²SCAN+rVV10": 11.4, "HSE06-D3(BJ)": 11.2, "rev-vdW-DF2": 10.6, "RPBE": null, "ωB97M-V on a cluster": 10.6}, "spread_in_decades": 0.8}, {"celsius": 500, "log10_per_second": {"r²SCAN+rVV10": 11.5, "HSE06-D3(BJ)": 11.2, "rev-vdW-DF2": 10.8, "RPBE": null, "ωB97M-V on a cluster": 10.8}, "spread_in_decades": 0.7}]}, {"of": "Backwards from the path's end over the saddle.", "rates": [{"celsius": 300, "log10_per_second": {"r²SCAN+rVV10": -3.2, "HSE06-D3(BJ)": -4.1, "rev-vdW-DF2": -1.6, "RPBE": -0.8, "ωB97M-V on a cluster": -4.2}, "spread_in_decades": 2.6}, {"celsius": 400, "log10_per_second": {"r²SCAN+rVV10": -0.8, "HSE06-D3(BJ)": -1.6, "rev-vdW-DF2": 0.5, "RPBE": 1.2, "ωB97M-V on a cluster": -1.7}, "spread_in_decades": 2.2}, {"celsius": 500, "log10_per_second": {"r²SCAN+rVV10": 0.9, "HSE06-D3(BJ)": 0.3, "rev-vdW-DF2": 2.1, "RPBE": 2.7, "ωB97M-V on a cluster": 0.2}, "spread_in_decades": 1.9}]}]}, "notes": ["Where two minima follow each other on the path, the saddle between them wasn't located. They can differ in conformation or in bonding."], "states": {"about": "All of these are r²SCAN+rVV10's, unless a key names another method. An atom's number is its place in the cell, and a bonded neighbour is any atom within about 1.3 times the sum of the covalent radii, which at a saddle can be a mere contact. Energies count from the surface before the step, with any arriving gas far away. An imaginary wavenumber is from DFT's curvature along a direction that the optimiser's model gave, so its size is a lower limit. Stiff vibrations are the harmonic ones above 1300 cm⁻¹, of the atoms around the reacting bonds alone. Bader's charges are left out where their basins were doubtful, and on a slab with covalent bonds between like atoms, where their signs can mislead. Löwdin's are on another scale, and are too positive by the electrons that their orbitals miss, as their mean shows. A slab's gap and edges are those of the whole thin slab at its k-points, surface states and underside included, so they aren't the material's own. Those points omit Γ, so they can overstate even the slab's gap, and serve only to compare states. Where a molecule has no bound empty level, its LUMO is a state of its box. The dipole is the whole cell's, and is positive where its positive end is on top.", "in_order": [{"state": "the surface before the step", "is": "a minimum", "bonded_neighbours_Å": {"Ge4": "Ge8 2.43, Ge7 2.43, Ge16 2.43", "Ge8": "Ge4 2.43, Ge5 2.50, Ge20 2.57"}, "loewdin_charges_e": {"Ge4": 0.18, "Ge8": -0.08, "mean of all atoms": 0.03}, "gap_eV": {"r²SCAN+rVV10": 0.98, "HSE06-D3(BJ)": 1.33}, "band_edges_from_the_vacuum_eV": {"r²SCAN+rVV10": {"highest_filled": -5.0, "lowest_empty": -4.02}, "HSE06-D3(BJ)": {"highest_filled": -5.14, "lowest_empty": -3.81}}, "dipole_e_Å": -0.06}, {"state": "the arriving gas", "is": "a molecule of InC₃H₉", "lengths_Å": {"In83–C84": 2.17}, "stiff_vibrations_per_cm": [1450, 1454, 3031, 3106, 3128], "bonded_neighbours_Å": {"In83": "C92 2.17, C88 2.17, C84 2.17", "C84": "H86 1.09, H87 1.09, H85 1.09, In83 2.17"}, "loewdin_charges_e": {"In83": 1.01, "C84": -0.81, "mean of all atoms": 0.03}, "homo_lumo_gap_eV": {"r²SCAN+rVV10": 4.76, "HSE06-D3(BJ)": 5.4}}, {"state": "the path's start", "is": "a minimum", "energy_eV": -0.72, "lengths_Å": {"In83–Ge8": 2.89, "C84–Ge4": 3.64, "In83–C84": 2.2}}, {"state": "intermediate 1", "is": "a minimum", "energy_eV": -0.73, "lengths_Å": {"In83–Ge8": 2.89, "C84–Ge4": 3.33, "In83–C84": 2.21}, "stiff_vibrations_per_cm": [1433, 1451, 2989, 3070, 3091], "bonded_neighbours_Å": {"Ge4": "Ge16 2.42, Ge8 2.42, Ge7 2.43", "Ge8": "Ge4 2.42, Ge5 2.48, Ge20 2.52, In83 2.89", "In83": "C88 2.18, C92 2.18, C84 2.21, Ge8 2.89", "C84": "H85 1.09, H87 1.09, H86 1.10, In83 2.21"}, "loewdin_charges_e": {"Ge4": 0.24, "Ge8": -0.08, "In83": 0.8, "C84": -0.78, "mean of all atoms": 0.03}, "gap_eV": {"r²SCAN+rVV10": 1.02, "HSE06-D3(BJ)": 1.38}, "dipole_e_Å": -0.31}, {"state": "the saddle", "is": "a saddle", "energy_eV": -0.67, "lengths_Å": {"In83–Ge8": 2.83, "C84–Ge4": 2.59, "In83–C84": 2.35}, "angles_deg": {"C84–In83–Ge8": 77, "In83–C84–Ge4": 103}, "imaginary_wavenumber_per_cm": 180, "stiff_vibrations_per_cm": [1357, 1452, 2987, 3127, 3149], "bonded_neighbours_Å": {"Ge4": "Ge16 2.44, Ge7 2.44, Ge8 2.46", "Ge8": "Ge4 2.46, Ge20 2.46, Ge5 2.47, In83 2.83", "In83": "C88 2.17, C92 2.17, C84 2.35, Ge8 2.83", "C84": "H85 1.09, H87 1.09, H86 1.09, In83 2.35"}, "loewdin_charges_e": {"Ge4": 0.24, "Ge8": -0.13, "In83": 0.79, "C84": -0.71, "mean of all atoms": 0.03}, "gap_eV": {"r²SCAN+rVV10": 1.58, "HSE06-D3(BJ)": 1.96}, "dipole_e_Å": -0.02}, {"state": "the path's end", "is": "a minimum", "energy_eV": -2.53, "lengths_Å": {"In83–Ge8": 2.67, "C84–Ge4": 1.97, "In83–C84": 4.74}, "stiff_vibrations_per_cm": [1447, 1448, 3036, 3118, 3130], "bonded_neighbours_Å": {"Ge4": "C84 1.97, Ge7 2.44, Ge8 2.46, Ge16 2.47", "Ge8": "Ge20 2.44, Ge5 2.45, Ge4 2.46, In83 2.67", "In83": "C88 2.17, C92 2.18, Ge8 2.67", "C84": "H85 1.09, H87 1.09, H86 1.09, Ge4 1.97"}, "loewdin_charges_e": {"Ge4": 0.3, "Ge8": -0.13, "In83": 0.72, "C84": -0.67, "mean of all atoms": 0.03}, "gap_eV": {"r²SCAN+rVV10": 1.97, "HSE06-D3(BJ)": 2.34}, "dipole_e_Å": 0.14}]}, "structures": {"about": "Positions in Å of the reacting groups and the atoms that hold them, with the vacuum along +z. The slab is periodic in its plane, so two bonded atoms may be printed a cell apart. The minima and saddles are r²SCAN+rVV10's.", "the path's start": "Ge4 2.18 4.58 14.88; Ge5 5.95 4.31 15.20; Ge7 0.03 5.65 15.17; Ge8 4.09 5.90 15.55; Ge16 2.02 2.80 13.22; Ge20 3.96 7.03 13.28; In83 3.94 6.43 18.39; C84 2.59 4.70 18.49; H85 2.39 4.42 19.53; H86 1.64 4.94 18.01; H87 3.04 3.84 17.99; C88 3.20 8.43 18.84; H89 3.45 8.66 19.88; H90 3.68 9.18 18.21; H91 2.12 8.52 18.73; C92 6.07 6.11 18.78; H93 6.67 6.94 18.40; H94 6.21 6.05 19.86; H95 6.44 5.18 18.34", "the saddle": "Ge4 2.11 4.44 14.98; Ge5 5.92 4.30 15.16; Ge7 -0.01 5.65 15.14; Ge8 4.05 5.89 15.43; Ge16 2.00 2.76 13.22; Ge20 4.01 7.08 13.27; In83 3.74 5.75 18.23; C84 2.53 3.89 17.47; H85 2.09 3.07 18.03; H86 1.76 4.58 17.13; H87 3.31 3.54 16.79; C88 2.35 7.26 18.95; H89 2.10 7.07 19.99; H90 2.80 8.25 18.87; H91 1.43 7.25 18.36; C92 5.71 5.30 19.01; H93 6.41 6.07 18.70; H94 5.68 5.28 20.10; H95 6.06 4.33 18.64", "the path's end": "Ge4 2.06 4.34 15.28; Ge5 5.96 4.30 15.18; Ge7 0.01 5.67 15.19; Ge8 4.03 5.80 15.32; Ge16 2.02 2.87 13.30; Ge20 4.00 7.06 13.23; In83 4.64 7.23 17.49; C84 2.05 3.31 16.95; H85 1.23 2.58 16.95; H86 1.92 4.00 17.79; H87 2.99 2.78 17.07; C88 3.48 8.73 18.55; H89 3.90 8.81 19.56; H90 3.55 9.70 18.06; H91 2.43 8.45 18.61; C92 6.28 6.35 18.64; H93 7.11 7.05 18.69; H94 5.91 6.18 19.65; H95 6.63 5.41 18.22"}, "run_times": ["relaxations with the learned potential PET-MAD and D3(BJ) (82 atoms): 18 s on 8 vCPUs (Intel Xeon).", "search for the step's paths with the learned potential PET-MAD and D3(BJ) (95 atoms): 2,182 s on 16 vCPUs (AMD EPYC).", "r²SCAN+rVV10 relaxation in our DFT code, with the learned potential PET-MAD choosing the steps, 4 runs (82 to 95 atoms): 131 to 602 s each on 16 vCPUs (AMD EPYC, Intel Xeon).", "r²SCAN+rVV10 single point in our DFT code, with a search for lower electronic states, 8 runs (82 to 95 atoms): 151 to 434 s each on 16 vCPUs (AMD EPYC, Intel Xeon, Intel Xeon 6975P-C).", "r²SCAN+rVV10 relaxation of a molecule in our DFT code, with the learned potential PET-MAD choosing the steps (13 atoms): 17 s on 8 vCPUs (AMD EPYC).", "r²SCAN+rVV10 single point of a molecule in our DFT code, with a search for lower electronic states (13 atoms): 26 s on 8 vCPUs (AMD EPYC).", "r²SCAN+rVV10 search for saddles and their ends in our DFT code, with the learned potential PET-MAD choosing the steps (95 atoms): 9,047 s on 16 vCPUs (Intel Xeon).", "rev-vdW-DF2 single point of a molecule in our DFT code, with a search for lower electronic states (13 atoms): 21 s on 8 vCPUs (AMD EPYC).", "RPBE single point of a molecule in our DFT code, with a search for lower electronic states (13 atoms): 12 s on 8 vCPUs (AMD EPYC).", "HSE06-D3(BJ) single point of a molecule in our DFT code, with a search for lower electronic states (13 atoms): 28 s on 8 vCPUs (AMD EPYC).", "rev-vdW-DF2 single point in our DFT code, with a search for lower electronic states (82 atoms): 182 s on 16 vCPUs (AMD EPYC).", "RPBE single point in our DFT code, with a search for lower electronic states (82 atoms): 160 s on 16 vCPUs (Intel Xeon).", "HSE06-D3(BJ) single point in our DFT code, with a search for lower electronic states (82 atoms): 23 s on one H200.", "rev-vdW-DF2 single points on 3 structures in our DFT code, with a search for lower electronic states (95 atoms): 1,412 s on 16 vCPUs (Intel Xeon).", "RPBE single points on 3 structures in our DFT code, with a search for lower electronic states (95 atoms): 825 s on 16 vCPUs (Intel Xeon).", "HSE06-D3(BJ) single points on 3 structures in our DFT code, with a search for lower electronic states (95 atoms): 78 s on one H100.", "r²SCAN+rVV10 force constants by finite differences in our DFT code, 4 runs (82 to 95 atoms): 572 to 2,125 s each on 16 vCPUs (AMD EPYC, Intel Xeon, Intel Xeon 6975P-C).", "r²SCAN+rVV10 force constants by finite differences in our DFT code (13 atoms): 245 s on 8 vCPUs (AMD EPYC).", "single points of a molecule or a capped cluster in HSE06-D3(BJ), ωB97M-V, r²SCAN+rVV10, in a triple-zeta basis, in our DFT code, 5 runs (13 to 31 atoms): 10 to 72 s each on 8 vCPUs (AMD EPYC, Intel Xeon)."]}